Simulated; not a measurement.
{"formula": "C7H5NO4", "space_group": "P-1", "property": "band gap", "method": {"name": "HSE06, without phonons or spin–orbit coupling, but for the values that name the coupling", "program": "dft", "known_error": ""}, "notes": ["Coordinates of k are in the reciprocal axes of the conventional cell."], "values": {"band_gap_eV": 3.81, "gap_type": "indirect", "valence_top_at": "zone-boundary point k = (0.5, 0, 0)", "conduction_bottom_at": "Γ", "least_direct_gap_eV": 4.03, "least_direct_gap_at": "zone-boundary point k = (0.5, 0.5, 0)", "band_gap_with_spin_orbit_eV": 3.81}, "structure": {"cell": {"a": 4.918, "b": 7.378, "c": 10.195, "alpha": 68.28, "beta": 78.6, "gamma": 70.69}, "sites": [["C", "2i", 0.0093, 0.0688, 0.3113], ["C", "2i", 0.021, 0.3467, 0.8828], ["C", "2i", 0.0287, 0.2126, 0.8037], ["C", "2i", 0.1689, 0.7341, 0.2952], ["C", "2i", 0.1952, 0.8724, 0.3502], ["C", "2i", 0.198, 0.8764, 0.7818], ["C", "2i", 0.2132, 0.015, 0.8405], ["H", "2i", 0.0261, 0.1784, 0.3541], ["H", "2i", 0.2261, 0.3853, 0.0066], ["H", "2i", 0.3459, 0.7245, 0.8108], ["H", "2i", 0.3535, 0.824, 0.4256], ["H", "2i", 0.3647, 0.9697, 0.9185], ["O", "2i", 0.1958, 0.514, 0.1062], ["O", "2i", 0.2265, 0.3893, 0.4016], ["O", "2i", 0.2554, 0.297, 0.9462], ["O", "2i", 0.3952, 0.5027, 0.6423], ["N", "2i", 0.3466, 0.524, 0.3537]], "relaxed_in": "r²SCAN+rVV10", "starting_structure": "a measured one from the Crystallography Open Database"}, "ground_state": {"method": "r²SCAN+rVV10", "program": "dft", "energy_above_hull_meV_per_atom": 396, "band_gap_eV": 2.98, "magnetic_order": "none"}, "notes_on_the_results": {"notes": ["Spin–orbit coupling doesn't change the gap in r²SCAN on this structure, and so is taken not to change HSE06's."]}, "run_times": {"this_property": ["HSE06 single point with band energies (34 atoms, 30 k-points, bands at 9 k-points): 16 s on 16 vCPUs (AMD EPYC).", "r²SCAN single point, 2 runs (34 atoms): 5 s (30 k-points) and 15 s (140 k-points) on 16 vCPUs (AMD EPYC).", "r²SCAN single point with band energies, 2 runs (34 atoms, 30 k-points): 5 s (bands at 46 k-points) and 8 s (bands at 127 k-points) on 16 vCPUs (AMD EPYC).", "r²SCAN+SOC single point with band energies (34 atoms, 30 k-points, with a search for the band edges over many further k-points): 14 s on 16 vCPUs (AMD EPYC).", "Together these used 17 vCPU-minutes.", "Of these, the runs added for a study of the band edges with spin–orbit coupling (methods run: r²SCAN, r²SCAN+SOC) used 13 vCPU-minutes.", "A calculation may also rest on runs that weren't added for it."]}}